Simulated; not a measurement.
{"formula": "CsGd2CuSe3S", "space_group": "Cmcm", "property": "Mössbauer parameters", "of": {"nucleus": "155Gd"}, "method": {"name": "r²SCAN+rVV10", "program": "dft", "known_error": "In our tests its isomer shifts missed 17 measured ones by 0.02 mm/s on average, of a range of 0.7."}, "notes": ["The parameters are for atoms at rest. Velocities are for the γ ray of 86.5 keV. The coupling is eQVzz, for the ground level's tabulated quadrupole moment Q of +1270 mb (Stone, IAEA, INDC(NDS)-0833, 2021).", "The isomer shift is against a source in SmPd₃, from the density at the nucleus by a straight line that is fitted to the measured shifts of 17 sites. Thirteen of those sites are in closely related silicides, and none is in an oxide. In our tests on three metals, Vzz was 0.4 to 1.6 times the measured one.", "Spin–orbit coupling is left out, which can move the gradients at and beside Gd. In our tests it moved some heavy elements' by next to nothing, and Bi's in Bi₂Se₃ by over half.", "The gradients are those of the magnetic state, whose order, uneven filling of the orbitals or slight distortion can give a site a gradient or an asymmetry that the structure's symmetry forbids.", "The remaining notes are on the crystal's structure and ground state.", "The gap in r²SCAN+rVV10 is typically 20 to 30% too narrow, by our tests.", "r²SCAN+rVV10 can choose the wrong magnetic order, or give one to a crystal that really has none."], "structure": {"cell": {"a": 4.115, "b": 14.482, "c": 14.273}, "sites": [["Cs", "4c", 0, 0.0982, 0.25], ["Gd", "8f", 0, 0.3655, 0.0654], ["Cu", "4c", 0, 0.8352, 0.25], ["Se", "4a", 0, 0, 0], ["Se", "8f", 0, 0.2622, 0.6096], ["S", "4c", 0, 0.414, 0.25]], "relaxed_in": "r²SCAN+rVV10", "starting_structure": "a calculated one from the Open Quantum Materials Database"}, "values": {"sites": {"Gd": {"isomer_shift_mm_per_s": 0.56, "quadrupole_coupling_mm_per_s": 0.88, "Vzz_1e21_V_per_m2": 2.0, "asymmetry": 0.65, "Vzz_axis": "at 87° to its shortest bond (to S)"}}}, "ground_state": {"method": "r²SCAN+rVV10", "program": "dft", "energy_above_hull_meV_per_atom": 0, "magnetic_order": "antiferromagnetic"}, "notes_on_the_results": {"notes": ["No hyperfine field is given, since in our tests at Eu and Gd its contact part was 3 to 8 times the whole measured field."]}, "run_times": {"this_property": ["r²SCAN+rVV10 single point with electric field gradients (16 atoms, 96 k-points, spin-polarised): 1.8 min on 16 vCPUs (Intel Xeon)."]}}